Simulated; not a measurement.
{"material": "RhSi on ZnS(110)", "family": "semiconductors under one contact", "design": {"semiconductor": "ZnS", "face": "(110)", "contact": "RhSi"}, "name": "RhSi on ZnS(110)", "semiconductor": "ZnS", "semiconductor_face": "(110)", "contact": "RhSi", "contact_structure": "FeSi type", "contact_space_group": "P2_13", "spin": "none, so any magnetic order is left out", "terminating_element": null, "segregated_element": null, "method": "Periodic cells of alternating semiconductor and contact, each with two interfaces and its own orientation of the contact, which takes the strain. The learned potential PET-MAD chose each cell's endings and arrangement. Our DFT code then relaxed all but the semiconductor's middle in r²SCAN (PAW, 480 eV). A barrier joins r²SCAN's Fermi level to the bulk's HSE06 band edges through the electrostatic potential in that middle, with spin–orbit coupling in the valence edge. It and the interface energy are means of the cell's two interfaces. The interface energy is against the bulk semiconductor and the strained contact, whose strain energy is the learned potential's, at the chemical potentials given, which are in the middle of any range that is left free, and against the pure element for any added atoms. That with no reservoir has each cell at the potentials that favour it least, of those that the two crystals allow. A relaxation has settled once its forces are under 0.12 eV/Å and the next step promises under 0.03 eV, or once they are under 0.35 eV/Å and two steps have gained under 0.03 eV.", "check_against_measurements": {"summary": "The calculated electron barriers were compared with 84 published values, for cleanly laid metals and a few silicides on 16 semiconductors, and their difference between two semiconductors under one contact was 0.42 eV off (root mean square), or 0.38 eV without two partly finished cases. Diamond, SiC, GaN and ZnO were then set aside, as their barriers had been 0.6 to 1.2 eV off in separate checks of changing the contact, and on the other eleven it was 0.30 eV off, against 0.58 eV for predicting none, with barriers that were 0.16 eV too low on average, and nearly 0.4 eV on ZnS, ZnTe and CdTe. The difference between two contacts on one III–V crystal was worse than predicting none, and so was that between two nitrides or other such compounds on Si or Ge. On Ge, counting a later comparison, six of the seven contacts that were calculated under 0.35 eV measure 0.49 to 0.60. The ordered alloys, InAs, GaSb, AlSb, AlP, BP, BAs, BeTe, CdSe, the polar faces of CdS, compound contacts on any of these but Si and Ge, hole barriers, interface energies and the effect of changing the face are unchecked.", "properties": {"electron barrier": {"bar": "missed, with an error in a change of 0.42 eV, against a bar of 0.40 and 1.50 for predicting no change, once two partly finished cases are counted", "least_change_taken_as_resolved": "0.45 eV"}}, "failed": {"a barrier's change between two contacts on one III–V crystal": "an error in a change of 0.22 eV, against a bar of 0.40 and 0.17 for predicting no change", "a barrier's change between two nitrides or other such compounds on Si or Ge": "an error in a change of 0.36 eV, against a bar of 0.40 and 0.26 for predicting no change"}}, "notes": ["every interface is clean and at 0 K; the search lets the outer 3 to 4 Å of each crystal mix, which for a reactive metal can take up most or all of the contact, as that may be only 11 Å thick", "the search is short and can miss the lowest arrangement, and the barriers have no image lowering or band bending", "the k-mesh is shifted to leave out the zone's centre, so states at a band's very edge aren't sampled; a negative barrier means that the Fermi level lies in the band, and its size is rough", "VASP supplied the band edges' small steps from the k-mesh to the true extrema, and the spin–orbit shift"], "electron_barrier_eV": 1.54, "hole_barrier_eV": 1.82, "hse06_band_gap_eV": 3.36, "interface_energy_J_per_m2": 1.61, "interface_energy_with_no_reservoir_J_per_m2": 1.85, "values_are": "means over the cells", "cells_without_a_result": 0, "barrier_standard_error_eV": 0.11, "barrier_standard_error_is": "from the difference between a cell's two interfaces", "chemical_potentials_against_the_elements_eV": {"Zn": -0.98, "S": -0.98, "Rh": -0.81, "Si": -0.81}, "cells": [{"contact_face": "(110)", "contact_strains_percent": [-0.4, -0.4], "area_angstrom2": 61.6, "formula": "Rh32S39Si31Zn39", "electron_barrier_eV": 1.53, "hole_barrier_eV": 1.83, "interface_energy_J_per_m2": 1.64, "rough_electron_barriers_at_the_semiconductors_upper_and_lower_faces_from_the_field_in_its_middle_eV": [1.75, 1.31], "k_mesh": [4, 4, 1], "largest_force_eV_per_angstrom": 0.081, "relaxation_settled": true, "thickest_mixed_layer_angstrom": 0.0, "contact_atoms": 63, "contact_atoms_over_3.6_angstrom_from_the_semiconductors": 44, "structure_from_the_learned_potential": {"lattice_angstrom": [[3.81, 5.388, 0.0], [-7.62, 5.388, 0.0], [1.407, -3.319, 38.705]], "species": ["Si", "Si", "Rh", "Rh", "Si", "Si", "Rh", "Rh", "Rh", "Rh", "Si", "Rh", "Rh", "Si", "Si", "Si", "Zn", "Zn", "S", "Zn", "S", "S", "S", "Zn", "S", "S", "Zn", "Zn", "Zn", "Zn", "Zn", "S", "S", "S", "S", "S", "S", "Zn", "Zn", "Zn", "S", "S", "S", "Zn", "Zn", "Zn", "S", "S", "S", "Zn", "Zn", "Zn", "S", "S", "S", "Zn", "Zn", "Zn", "S", "S", "S", "Zn", "Zn", "Zn", "S", "S", "S", "Zn", "Zn", "Zn", "S", "S", "S", "Zn", "Zn", "Zn", "S", "S", "S", "Zn", "Zn", "Zn", "Zn", "Zn", "Zn", "S", "S", "S", "S", "S", "S", "Zn", "Zn", "Zn", "Si", "Rh", "Rh", "Si", "Si", "Rh", "Rh", "Rh", "Rh", "Si", "Si", "Rh", "Rh", "Si", "Si", "Si", "Si", "Si", "Si", "Rh", "Rh", "Rh", "Rh", "Rh", "Rh", "Si", "Si", "Rh", "Rh", "Si", "Si", "Si", "Si", "Si", "Si", "Rh", "Rh", "Rh", "Rh", "Rh", "Rh", "Si", "Si", "Rh", "Rh", "Si", "Si"], "cartesian_positions_angstrom": [[-1.79, 6.515, -16.059], [2.02, 3.814, -15.939], [0.509, 5.804, -15.472], [-3.358, 8.452, -15.455], [-3.316, 2.876, -15.262], [-7.152, 5.514, -15.113], [-4.856, 4.647, -14.681], [-1.054, 1.942, -14.611], [-1.894, 4.65, -14.565], [-5.788, 7.348, -14.346], [-3.583, 6.517, -13.918], [-1.312, 7.292, -13.785], [2.35, 4.647, -13.695], [0.147, 3.724, -13.546], [0.961, 6.522, -13.245], [-1.714, 9.235, -12.609], [-5.198, 7.782, -11.929], [-2.003, 5.691, -11.931], [-3.679, 9.696, -11.71], [-2.28, 2.508, -11.343], [-0.402, 3.93, -11.332], [-3.93, 4.188, -11.132], [-5.69, 6.943, -9.71], [-3.711, 10.876, -9.648], [-1.927, 6.737, -9.609], [1.857, 6.61, -9.465], [-0.087, 5.36, -9.385], [-3.881, 5.557, -9.25], [-1.912, 8.086, -7.68], [-1.939, 2.642, -7.598], [-5.682, 8.164, -7.691], [-3.765, 9.501, -7.726], [-0.039, 3.983, -7.562], [-3.822, 4.03, -7.537], [-1.913, 6.755, -5.738], [-5.702, 6.778, -5.774], [-1.91, 1.314, -5.693], [-3.812, 5.411, -5.672], [-7.594, 5.386, -5.742], [-0.025, 5.388, -5.698], [-3.81, 4.041, -3.81], [-3.81, 9.429, -3.81], [0.0, 4.041, -3.81], [-1.905, 8.082, -3.81], [-5.715, 8.082, -3.81], [-1.905, 2.694, -3.81], [-1.905, 6.735, -1.905], [-5.715, 6.735, -1.905], [-1.905, 1.347, -1.905], [-3.81, 5.388, -1.905], [-3.81, 10.776, -1.905], [0.0, 5.388, -1.905], [-3.81, 4.041, 0.0], [-3.81, 9.429, 0.0], [0.0, 4.041, 0.0], [-1.905, 8.082, 0.0], [-5.715, 8.082, 0.0], [-1.905, 2.694, 0.0], [-1.905, 6.735, 1.905], [-5.715, 6.735, 1.905], [-1.905, 1.347, 1.905], [-3.81, 5.388, 1.905], [-7.62, 5.388, 1.905], [0.0, 5.388, 1.905], [-3.81, 4.041, 3.81], [-3.81, 9.429, 3.81], [0.0, 4.041, 3.81], [-1.905, 8.082, 3.81], [-5.715, 8.082, 3.81], [-1.905, 2.694, 3.81], [-1.913, 6.746, 5.738], [-5.718, 6.736, 5.731], [-1.896, 1.365, 5.723], [-3.814, 5.386, 5.718], [-7.621, 5.385, 5.717], [0.004, 5.415, 5.685], [0.026, 4.073, 7.574], [-3.831, 9.417, 7.612], [-3.821, 4.017, 7.62], [-1.872, 2.731, 7.624], [-1.937, 8.067, 7.685], [-5.725, 8.057, 7.671], [0.019, 5.515, 9.382], [-3.813, 5.435, 9.435], [-3.81, 10.712, 9.54], [1.978, 6.81, 9.554], [-5.741, 6.699, 9.594], [-1.93, 6.746, 9.623], [0.133, 4.185, 11.248], [-3.802, 9.29, 11.364], [-3.892, 3.943, 11.372], [-1.832, 2.648, 11.571], [-5.682, 7.887, 11.641], [-2.115, 7.71, 11.869], [1.12, 5.603, 12.801], [3.437, 5.255, 13.241], [0.02, 7.644, 13.347], [-3.928, 4.907, 13.366], [-0.035, 2.138, 13.63], [-5.461, 6.656, 14.038], [-1.589, 3.898, 14.09], [-2.574, 6.644, 14.248], [1.262, 3.963, 14.49], [-4.083, 8.538, 14.57], [-0.398, 5.852, 14.894], [-1.816, 9.354, 14.945], [2.011, 6.638, 15.164], [-7.136, 5.756, 15.562], [-3.323, 3.142, 15.558], [-0.428, 3.169, 16.108], [-4.216, 5.917, 16.022], [1.843, 4.825, 16.734], [-2.001, 7.584, 16.579], [-5.774, 7.725, 16.729], [-1.985, 5.115, 16.671], [0.298, 6.694, 17.361], [-3.475, 9.376, 17.344], [-0.64, 1.288, 17.727], [-4.441, 4.017, 17.602], [-2.25, 3.174, 18.305], [-6.03, 5.842, 18.327], [0.09, 3.989, 18.339], [-3.687, 6.69, 18.341], [-5.174, 8.53, 18.935], [-1.384, 5.867, 18.933], [1.473, 5.859, 19.376], [-2.33, 8.558, 19.382], [-0.08, 2.159, 20.005], [-3.882, 4.877, 19.978], [-3.858, 10.451, 20.023], [-0.098, 7.824, 19.965], [-1.595, 3.98, 20.649], [-5.391, 6.651, 20.663], [1.285, 3.964, 20.926], [-2.541, 6.679, 20.955], [-0.346, 5.868, 21.645], [-4.08, 8.539, 21.649], [1.932, 6.666, 21.619], [-1.764, 9.356, 21.711], [-7.05, 5.796, 22.272], [-3.294, 3.178, 22.275]]}, "structure_relaxed_in_r2scan": {"lattice_angstrom": [[3.81, 5.388, 0.0], [-7.62, 5.388, 0.0], [1.34, -3.378, 38.671]], "species": ["Si", "Si", "Rh", "Rh", "Si", "Si", "Rh", "Rh", "Rh", "Rh", "Si", "Rh", "Rh", "Si", "Si", "Si", "Zn", "Zn", "S", "Zn", "S", "S", "S", "Zn", "S", "S", "Zn", "Zn", "Zn", "Zn", "Zn", "S", "S", "S", "S", "S", "S", "Zn", "Zn", "Zn", "S", "S", "S", "Zn", "Zn", "Zn", "S", "S", "S", "Zn", "Zn", "Zn", "S", "S", "S", "Zn", "Zn", "Zn", "S", "S", "S", "Zn", "Zn", "Zn", "S", "S", "S", "Zn", "Zn", "Zn", "S", "S", "S", "Zn", "Zn", "Zn", "S", "S", "S", "Zn", "Zn", "Zn", "Zn", "Zn", "Zn", "S", "S", "S", "S", "S", "S", "Zn", "Zn", "Zn", "Si", "Rh", "Rh", "Si", "Si", "Rh", "Rh", "Rh", "Rh", "Si", "Si", "Rh", "Rh", "Si", "Si", "Si", "Si", "Si", "Si", "Rh", "Rh", "Rh", "Rh", "Rh", "Rh", "Si", "Si", "Rh", "Rh", "Si", "Si", "Si", "Si", "Si", "Si", "Rh", "Rh", "Rh", "Rh", "Rh", "Rh", "Si", "Si", "Rh", "Rh", "Si", "Si"], "cartesian_positions_angstrom": [[-1.766, 6.534, -16.03], [2.056, 3.812, -15.959], [0.526, 5.819, -15.461], [-3.327, 8.449, -15.452], [-3.288, 2.878, -15.225], [-7.116, 5.529, -15.15], [-4.829, 4.678, -14.705], [-1.013, 1.958, -14.658], [-1.869, 4.664, -14.532], [-5.729, 7.35, -14.314], [-3.526, 6.525, -13.894], [-1.248, 7.301, -13.742], [2.382, 4.636, -13.742], [0.169, 3.715, -13.526], [1.046, 6.542, -13.248], [-1.756, 9.274, -12.658], [-5.211, 7.803, -11.91], [-2.031, 5.627, -11.933], [-3.712, 9.716, -11.722], [-2.364, 2.49, -11.295], [-0.443, 3.904, -11.298], [-3.989, 4.173, -11.121], [-5.708, 6.953, -9.701], [-3.726, 10.877, -9.655], [-1.938, 6.713, -9.599], [1.832, 6.594, -9.432], [-0.101, 5.326, -9.383], [-3.904, 5.554, -9.26], [-1.922, 8.078, -7.687], [-1.952, 2.642, -7.583], [-5.686, 8.166, -7.682], [-3.77, 9.501, -7.724], [-0.049, 3.973, -7.54], [-3.834, 4.026, -7.54], [-1.92, 6.755, -5.74], [-5.704, 6.776, -5.77], [-1.913, 1.308, -5.686], [-3.819, 5.409, -5.673], [-7.593, 5.385, -5.74], [-0.032, 5.392, -5.691], [-3.81, 4.041, -3.81], [-3.81, 9.429, -3.81], [0.0, 4.041, -3.81], [-1.905, 8.082, -3.81], [-5.715, 8.082, -3.81], [-1.905, 2.694, -3.81], [-1.905, 6.735, -1.905], [-5.715, 6.735, -1.905], [-1.905, 1.347, -1.905], [-3.81, 5.388, -1.905], [-3.81, 10.776, -1.905], [0.0, 5.388, -1.905], [-3.81, 4.041, 0.0], [-3.81, 9.429, 0.0], [0.0, 4.041, 0.0], [-1.905, 8.082, 0.0], [-5.715, 8.082, 0.0], [-1.905, 2.694, 0.0], [-1.905, 6.735, 1.905], [-5.715, 6.735, 1.905], [-1.905, 1.347, 1.905], [-3.81, 5.388, 1.905], [-7.62, 5.388, 1.905], [0.0, 5.388, 1.905], [-3.81, 4.041, 3.81], [-3.81, 9.429, 3.81], [0.0, 4.041, 3.81], [-1.905, 8.082, 3.81], [-5.715, 8.082, 3.81], [-1.905, 2.694, 3.81], [-1.91, 6.755, 5.737], [-5.717, 6.746, 5.731], [-1.888, 1.379, 5.732], [-3.812, 5.399, 5.711], [-7.619, 5.393, 5.717], [0.009, 5.428, 5.685], [0.039, 4.106, 7.587], [-3.826, 9.435, 7.614], [-3.813, 4.03, 7.603], [-1.856, 2.758, 7.635], [-1.93, 8.086, 7.688], [-5.723, 8.081, 7.669], [0.049, 5.567, 9.393], [-3.808, 5.457, 9.419], [-3.806, 10.73, 9.551], [2.002, 6.867, 9.585], [-5.738, 6.718, 9.568], [-1.919, 6.762, 9.611], [0.193, 4.247, 11.274], [-3.786, 9.29, 11.362], [-3.921, 3.986, 11.317], [-1.865, 2.774, 11.583], [-5.673, 7.909, 11.631], [-2.155, 7.688, 11.906], [1.158, 5.647, 12.833], [3.456, 5.2, 13.286], [-0.004, 7.654, 13.352], [-3.927, 4.899, 13.329], [-0.039, 2.097, 13.581], [-5.454, 6.639, 14.022], [-1.568, 3.88, 14.046], [-2.579, 6.624, 14.255], [1.252, 3.941, 14.482], [-4.092, 8.503, 14.676], [-0.404, 5.841, 14.889], [-1.807, 9.332, 14.95], [2.005, 6.604, 15.147], [-7.116, 5.773, 15.564], [-3.307, 3.132, 15.551], [-0.441, 3.138, 16.07], [-4.229, 5.884, 15.992], [1.838, 4.815, 16.72], [-2.0, 7.549, 16.581], [-5.779, 7.706, 16.689], [-2.001, 5.079, 16.637], [0.293, 6.676, 17.336], [-3.487, 9.35, 17.303], [-0.645, 1.271, 17.72], [-4.464, 3.986, 17.622], [-2.259, 3.152, 18.292], [-6.04, 5.814, 18.3], [0.093, 3.971, 18.298], [-3.7, 6.667, 18.315], [-5.184, 8.507, 18.912], [-1.394, 5.829, 18.905], [1.478, 5.843, 19.377], [-2.334, 8.528, 19.366], [-0.087, 2.14, 19.998], [-3.892, 4.839, 19.962], [-3.868, 10.417, 19.999], [-0.1, 7.753, 19.962], [-1.616, 3.96, 20.616], [-5.401, 6.631, 20.641], [1.266, 3.944, 20.919], [-2.552, 6.648, 20.938], [-0.347, 5.82, 21.618], [-4.104, 8.505, 21.625], [1.957, 6.643, 21.636], [-1.773, 9.336, 21.685], [-7.083, 5.797, 22.24], [-3.308, 3.15, 22.26]]}}, {"contact_face": "(110)", "contact_strains_percent": [-0.4, -0.4], "area_angstrom2": 61.6, "formula": "Rh32S42Si31Zn40", "electron_barrier_eV": 1.55, "hole_barrier_eV": 1.81, "interface_energy_J_per_m2": 1.58, "k_mesh": [4, 4, 1], "largest_force_eV_per_angstrom": 0.114, "relaxation_settled": true, "thickest_mixed_layer_angstrom": 0.0, "contact_atoms": 63, "contact_atoms_over_3.6_angstrom_from_the_semiconductors": 41, "structure_from_the_learned_potential": {"lattice_angstrom": [[3.81, 5.388, 0.0], [-7.62, 5.388, 0.0], [-2.095, 3.777, 39.786]], "species": ["Si", "Si", "Rh", "Rh", "Si", "Si", "Rh", "Rh", "Rh", "Rh", "Si", "Si", "Rh", "Rh", "Si", "Zn", "S", "S", "Zn", "S", "S", "S", "Zn", "Zn", "Zn", "S", "Zn", "S", "S", "S", "Zn", "Zn", "Zn", "Zn", "Zn", "S", "S", "S", "S", "S", "S", "Zn", "Zn", "Zn", "S", "S", "S", "Zn", "Zn", "Zn", "S", "S", "S", "Zn", "Zn", "Zn", "S", "S", "S", "Zn", "Zn", "Zn", "S", "S", "S", "Zn", "Zn", "Zn", "S", "S", "S", "Zn", "Zn", "Zn", "S", "S", "S", "Zn", "Zn", "Zn", "S", "S", "S", "Zn", "Zn", "Zn", "Zn", "Zn", "Zn", "S", "S", "S", "S", "S", "S", "Zn", "Zn", "Si", "Si", "Rh", "Si", "Rh", "Si", "Rh", "Rh", "Rh", "Rh", "Si", "Si", "Rh", "Rh", "Si", "Si", "Si", "Si", "Si", "Si", "Rh", "Rh", "Rh", "Rh", "Rh", "Rh", "Rh", "Rh", "Si", "Si", "Si", "Si", "Si", "Si", "Si", "Si", "Rh", "Rh", "Rh", "Rh", "Rh", "Rh", "Rh", "Rh", "Si", "Si", "Si", "Si"], "cartesian_positions_angstrom": [[-1.305, 6.425, -17.209], [2.507, 3.707, -17.176], [-3.554, 7.153, -16.636], [0.263, 4.553, -16.644], [0.258, 1.957, -16.446], [-3.569, 4.732, -16.205], [-1.935, 2.969, -15.856], [-5.885, 5.458, -15.837], [2.674, 5.563, -15.625], [-1.044, 8.233, -15.53], [-3.39, 8.914, -15.004], [0.578, 6.517, -14.94], [1.861, 2.926, -14.968], [-1.677, 5.635, -14.901], [-0.225, 3.886, -14.333], [-3.834, 5.256, -13.54], [-2.229, 7.462, -13.52], [-5.654, 6.706, -13.25], [-3.756, 10.751, -13.225], [1.784, 6.465, -13.104], [-0.035, 3.969, -11.614], [-3.757, 4.12, -11.482], [-1.924, 2.704, -11.361], [-5.734, 8.107, -11.354], [-1.848, 8.213, -11.325], [-3.818, 9.449, -11.311], [-0.006, 5.31, -9.666], [-1.864, 6.734, -9.562], [1.864, 6.708, -9.504], [-5.71, 6.738, -9.481], [-3.792, 5.427, -9.54], [-3.821, 10.816, -9.439], [-1.884, 8.074, -7.625], [-1.916, 2.684, -7.61], [-5.718, 8.094, -7.59], [-0.012, 4.04, -7.674], [-3.802, 4.058, -7.64], [-3.799, 9.418, -7.584], [-1.898, 6.733, -5.721], [-5.714, 6.734, -5.705], [-1.912, 1.341, -5.711], [-3.806, 5.391, -5.713], [-7.619, 5.396, -5.694], [-0.003, 5.373, -5.734], [-3.81, 4.041, -3.81], [-3.81, 9.429, -3.81], [0.0, 4.041, -3.81], [-1.905, 8.082, -3.81], [-5.715, 8.082, -3.81], [-1.905, 2.694, -3.81], [-1.905, 6.735, -1.905], [-5.715, 6.735, -1.905], [-1.905, 1.347, -1.905], [-3.81, 5.388, -1.905], [-3.81, 10.776, -1.905], [0.0, 5.388, -1.905], [-3.81, 4.041, 0.0], [-3.81, 9.429, 0.0], [0.0, 4.041, 0.0], [-1.905, 8.082, 0.0], [-5.715, 8.082, 0.0], [-1.905, 2.694, 0.0], [-1.905, 6.735, 1.905], [-5.715, 6.735, 1.905], [-1.905, 1.347, 1.905], [-3.81, 5.388, 1.905], [-7.62, 5.388, 1.905], [0.0, 5.388, 1.905], [-3.81, 4.041, 3.81], [-3.81, 9.429, 3.81], [0.0, 4.041, 3.81], [-1.905, 8.082, 3.81], [-5.715, 8.082, 3.81], [-1.905, 2.694, 3.81], [-1.909, 6.738, 5.73], [-5.713, 6.753, 5.733], [-1.908, 1.347, 5.72], [-3.819, 5.396, 5.705], [-7.61, 5.398, 5.707], [-0.004, 5.393, 5.698], [-0.012, 4.018, 7.592], [-3.815, 4.032, 7.617], [-3.81, 9.444, 7.618], [-1.926, 8.101, 7.626], [-1.914, 2.683, 7.633], [-5.701, 8.056, 7.692], [-0.058, 5.47, 9.365], [-3.885, 5.499, 9.391], [-3.662, 10.829, 9.468], [1.915, 6.638, 9.499], [-1.955, 6.78, 9.573], [-5.689, 6.857, 9.657], [-0.331, 4.064, 11.282], [-3.917, 3.899, 11.306], [-3.729, 9.629, 11.508], [-1.92, 2.209, 11.569], [-2.277, 7.634, 11.776], [-5.231, 7.44, 12.767], [-1.378, 5.079, 12.802], [-3.659, 5.68, 13.175], [-0.079, 0.347, 13.19], [0.201, 2.689, 13.246], [-3.716, 3.2, 13.393], [-2.239, 9.514, 14.025], [1.587, 6.797, 14.017], [-1.234, 6.847, 14.191], [2.516, 3.977, 14.322], [-3.449, 7.572, 14.839], [0.389, 4.875, 14.851], [-1.932, 4.121, 14.901], [-5.756, 6.723, 15.015], [-4.314, 4.86, 15.52], [-0.48, 2.167, 15.536], [0.431, 7.504, 16.019], [-3.414, 10.232, 15.978], [-1.825, 5.842, 16.627], [1.997, 3.144, 16.628], [-1.818, 8.281, 16.6], [1.988, 5.652, 16.631], [-0.292, 4.012, 17.251], [-4.107, 6.696, 17.301], [-3.156, 3.999, 17.558], [0.65, 1.32, 17.626], [-0.11, 6.699, 18.285], [-3.908, 9.4, 18.231], [-1.568, 2.153, 18.276], [-5.376, 4.831, 18.241], [-2.421, 7.53, 18.879], [1.387, 4.837, 18.882], [-1.471, 4.821, 19.311], [-5.282, 7.512, 19.33], [-3.734, 3.123, 19.932], [0.09, 0.436, 19.921], [-3.727, 5.614, 19.928], [0.082, 2.928, 19.935], [1.619, 6.702, 20.576], [-2.193, 9.396, 20.526], [-1.256, 6.677, 20.919], [2.564, 4.0, 20.868], [-2.018, 3.998, 21.564], [-5.834, 6.706, 21.625], [0.327, 4.782, 21.621], [-3.493, 7.534, 21.592], [-4.318, 4.882, 22.201], [-0.5, 2.147, 22.242]]}, "structure_relaxed_in_r2scan": {"lattice_angstrom": [[3.81, 5.388, 0.0], [-7.62, 5.388, 0.0], [-2.073, 3.83, 39.764]], "species": ["Si", "Si", "Rh", "Rh", "Si", "Si", "Rh", "Rh", "Rh", "Rh", "Si", "Si", "Rh", "Rh", "Si", "Zn", "S", "S", "Zn", "S", "S", "S", "Zn", "Zn", "Zn", "S", "Zn", "S", "S", "S", "Zn", "Zn", "Zn", "Zn", "Zn", "S", "S", "S", "S", "S", "S", "Zn", "Zn", "Zn", "S", "S", "S", "Zn", "Zn", "Zn", "S", "S", "S", "Zn", "Zn", "Zn", "S", "S", "S", "Zn", "Zn", "Zn", "S", "S", "S", "Zn", "Zn", "Zn", "S", "S", "S", "Zn", "Zn", "Zn", "S", "S", "S", "Zn", "Zn", "Zn", "S", "S", "S", "Zn", "Zn", "Zn", "Zn", "Zn", "Zn", "S", "S", "S", "S", "S", "S", "Zn", "Zn", "Si", "Si", "Rh", "Si", "Rh", "Si", "Rh", "Rh", "Rh", "Rh", "Si", "Si", "Rh", "Rh", "Si", "Si", "Si", "Si", "Si", "Si", "Rh", "Rh", "Rh", "Rh", "Rh", "Rh", "Rh", "Rh", "Si", "Si", "Si", "Si", "Si", "Si", "Si", "Si", "Rh", "Rh", "Rh", "Rh", "Rh", "Rh", "Rh", "Rh", "Si", "Si", "Si", "Si"], "cartesian_positions_angstrom": [[-1.307, 6.412, -17.21], [2.504, 3.713, -17.154], [-3.536, 7.177, -16.633], [0.262, 4.556, -16.64], [0.296, 1.931, -16.452], [-3.566, 4.703, -16.348], [-1.936, 2.953, -15.864], [-5.849, 5.443, -15.887], [2.682, 5.594, -15.577], [-1.042, 8.221, -15.484], [-3.387, 8.907, -14.953], [0.564, 6.508, -14.954], [1.841, 2.943, -14.946], [-1.722, 5.612, -14.899], [-0.226, 3.897, -14.363], [-3.924, 5.205, -13.628], [-2.214, 7.444, -13.533], [-5.666, 6.729, -13.202], [-3.72, 10.741, -13.226], [1.801, 6.467, -13.131], [-0.03, 3.994, -11.559], [-3.766, 4.105, -11.507], [-1.911, 2.718, -11.39], [-5.738, 8.126, -11.334], [-1.863, 8.218, -11.323], [-3.82, 9.462, -11.297], [-0.009, 5.321, -9.64], [-1.877, 6.739, -9.558], [1.862, 6.724, -9.515], [-5.706, 6.74, -9.469], [-3.799, 5.416, -9.565], [-3.824, 10.831, -9.442], [-1.89, 8.081, -7.632], [-1.919, 2.692, -7.62], [-5.717, 8.1, -7.587], [-0.013, 4.04, -7.655], [-3.807, 4.059, -7.649], [-3.802, 9.428, -7.585], [-1.901, 6.735, -5.723], [-5.713, 6.735, -5.7], [-1.912, 1.346, -5.714], [-3.808, 5.386, -5.724], [-7.62, 5.397, -5.7], [-0.003, 5.375, -5.736], [-3.81, 4.041, -3.81], [-3.81, 9.429, -3.81], [0.0, 4.041, -3.81], [-1.905, 8.082, -3.81], [-5.715, 8.082, -3.81], [-1.905, 2.694, -3.81], [-1.905, 6.735, -1.905], [-5.715, 6.735, -1.905], [-1.905, 1.347, -1.905], [-3.81, 5.388, -1.905], [-3.81, 10.776, -1.905], [0.0, 5.388, -1.905], [-3.81, 4.041, 0.0], [-3.81, 9.429, 0.0], [0.0, 4.041, 0.0], [-1.905, 8.082, 0.0], [-5.715, 8.082, 0.0], [-1.905, 2.694, 0.0], [-1.905, 6.735, 1.905], [-5.715, 6.735, 1.905], [-1.905, 1.347, 1.905], [-3.81, 5.388, 1.905], [-7.62, 5.388, 1.905], [0.0, 5.388, 1.905], [-3.81, 4.041, 3.81], [-3.81, 9.429, 3.81], [0.0, 4.041, 3.81], [-1.905, 8.082, 3.81], [-5.715, 8.082, 3.81], [-1.905, 2.694, 3.81], [-1.908, 6.736, 5.729], [-5.712, 6.745, 5.725], [-1.91, 1.345, 5.716], [-3.817, 5.387, 5.716], [-7.613, 5.394, 5.714], [-0.004, 5.389, 5.702], [-0.009, 4.005, 7.577], [-3.814, 4.025, 7.621], [-3.81, 9.428, 7.607], [-1.924, 8.094, 7.64], [-1.913, 2.678, 7.644], [-5.701, 8.045, 7.69], [-0.059, 5.442, 9.364], [-3.894, 5.486, 9.423], [-3.664, 10.798, 9.475], [1.921, 6.614, 9.48], [-1.961, 6.757, 9.569], [-5.703, 6.84, 9.64], [-0.338, 4.067, 11.285], [-3.899, 3.838, 11.281], [-3.712, 9.585, 11.508], [-1.923, 2.18, 11.564], [-2.245, 7.657, 11.783], [-5.213, 7.488, 12.806], [-1.374, 5.117, 12.786], [-3.657, 5.721, 13.184], [-0.093, 0.336, 13.195], [0.205, 2.674, 13.222], [-3.743, 3.208, 13.402], [-2.242, 9.513, 14.002], [1.573, 6.786, 13.993], [-1.233, 6.836, 14.228], [2.548, 3.973, 14.387], [-3.457, 7.567, 14.853], [0.391, 4.857, 14.824], [-1.955, 4.122, 14.878], [-5.814, 6.722, 15.038], [-4.317, 4.865, 15.509], [-0.495, 2.17, 15.514], [0.44, 7.52, 15.996], [-3.4, 10.231, 15.982], [-1.811, 5.85, 16.608], [1.976, 3.15, 16.642], [-1.816, 8.332, 16.597], [1.994, 5.691, 16.619], [-0.281, 4.004, 17.224], [-4.09, 6.69, 17.244], [-3.133, 3.991, 17.575], [0.666, 1.308, 17.66], [-0.14, 6.685, 18.276], [-3.951, 9.387, 18.236], [-1.566, 2.161, 18.268], [-5.374, 4.838, 18.222], [-2.422, 7.54, 18.86], [1.382, 4.849, 18.872], [-1.467, 4.827, 19.304], [-5.278, 7.521, 19.32], [-3.723, 3.137, 19.901], [0.086, 0.443, 19.922], [-3.73, 5.665, 19.916], [0.097, 2.943, 19.949], [1.619, 6.7, 20.548], [-2.178, 9.406, 20.5], [-1.24, 6.689, 20.937], [2.574, 4.005, 20.903], [-2.044, 4.002, 21.553], [-5.823, 6.717, 21.646], [0.329, 4.81, 21.609], [-3.467, 7.55, 21.57], [-4.296, 4.882, 22.192], [-0.508, 2.161, 22.231]]}}], "notes_on_the_results": {"notes": ["the search could add or remove atoms at the chemical potentials given, as if from a reservoir, and the interface energy includes what that gained; had the two crystals been their only source, with pure elements left over, the same cells would give 1.85 J/m², or less if those elements reacted in turn", "the calculated gap is 0.2 to 0.4 eV narrower than the measured one"]}, "run_times": ["structure search with the learned potential PET-MAD, 2 runs (141 to 145 atoms): 751 to 768 s each on 16 vCPUs (AMD EPYC).", "r²SCAN relaxation in our DFT code, 2 runs (141 to 145 atoms): 107 to 165 s each on 16 vCPUs (AMD EPYC).", "r²SCAN single point in our DFT code (141 atoms): 705 s on 16 vCPUs (AMD EPYC).", "r²SCAN single point in our DFT code (145 atoms): 174 s on 16 vCPUs (AMD EPYC)."]}